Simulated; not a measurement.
{"series": "AlH(CH3)2* → AlH(CH3)* + CH3* on Al₃Ta(110)", "what_changes": "the layer that covers the face", "about": "These values are gathered from the members' own records, and the series may have further members that aren't given here. A pair of members is compared in the methods that have both. The methods disagree on it if two put it in opposite orders, each by more than any stated margin, and it's otherwise too close to tell if one is within that margin. Signs are counted likewise. A percentage is null where the mean size is within the margin. Agreement between methods doesn't show that they're right.", "quantities": [{"quantity": "the top above the free molecule, in eV", "methods_and_checks": ["Plane-wave PAW DFT. rev-vdW-DF2 made the structures and vibrations, from starts that learned potentials proposed, and r²SCAN+rVV10, optB88-vdW and RPBE are single points on those structures. optB88-vdW is close kin to rev-vdW-DF2, so their agreement shows little. RPBE has no dispersion, so it binds large fragments too weakly, to the slab and to each other. A star marks what is adsorbed. Energies are electronic, with no zero-point energy unless they say so. PET-MAD ran with D3 dispersion. A covered cell keeps its whole layer, and no barrier to getting through that is counted. Against 15 barriers of small molecules on Ru, Rh, Ir and NiAl, derived from measurements (three are those of functionals that match molecular beams, one of them RPBE), the mean absolute error was 0.41 eV (46% of the mean size) in rev-vdW-DF2, 0.50 (55%) in r²SCAN+rVV10, 0.35 (39%) in optB88-vdW and 0.16 (18%) in RPBE. On average rev-vdW-DF2 put the 7 from the gas 0.56 eV (77%) too low, the 5 splittings on the surface 0.29 eV (31%) too low and the 3 recombinations 0.28 eV (22%) too high. In rev-vdW-DF2, 29 differences between them of over 0.2 eV (0.87 on average) were 58% off, and 86% had the right sign. So rev-vdW-DF2 missed our pass mark (0.2 eV and 25%, with differences under 50% off and 85% right in sign). RPBE met it. Trends between faces are barely tested. No measured case had a halogen, a precursor or a large ligand, or was on Mo or a silicide. That check is of clean faces. Among spectators only two values were checked, water's binding among O on Ru and CO's barrier to burning among O on Rh (with 0.44 of a layer, against the measured 0.5), and the mean absolute error was 0.18 eV (20% of the mean size) in rev-vdW-DF2, 0.33 (37%) in r²SCAN+rVV10, 0.18 (21%) in optB88-vdW and 0.27 (30%) in RPBE. These are too few for a pass."], "members": [{"member": "none", "r²SCAN+rVV10": -1.41, "optB88-vdW": -1.12, "RPBE": -0.52}, {"member": "N(CH3)2*, 5 in the cell, or 3.6 a nm²", "note": "On the lowest proposed path DFT couldn't converge this step's saddle, so the barrier is only an estimate, which may be too high or too low. Its own record lists doubts. ", "r²SCAN+rVV10": -1.09, "RPBE": 0.37}, {"member": "I*, 8 in the cell, or 5.7 a nm²", "note": "On the lowest proposed path DFT couldn't converge this step's saddle, so the barrier is only an estimate, which may be too high or too low. Its own record lists doubts. ", "rev-vdW-DF2": -1.16, "r²SCAN+rVV10": -1.35, "RPBE": 0.18}, {"member": "Br*, 10 in the cell, or 7.2 a nm²", "note": "Its own record lists doubts. ", "r²SCAN+rVV10": -1.43, "optB88-vdW": -1.05, "RPBE": 0.25}, {"member": "CH3*, 12 in the cell, or 8.6 a nm²", "note": "On the lowest proposed path DFT couldn't converge this step's saddle, so the barrier is only an estimate, which may be too high or too low. Its own record lists doubts. ", "r²SCAN+rVV10": -0.13, "RPBE": 1.74}, {"member": "CH3O*, 12 in the cell, or 8.6 a nm²", "note": "On the lowest proposed path DFT couldn't converge this step's saddle, so the barrier is only an estimate, which may be too high or too low. Its own record lists doubts. ", "r²SCAN+rVV10": 0.47, "optB88-vdW": 0.41, "RPBE": 2.3}, {"member": "Al*, 24 in the cell, or 17.2 a nm²", "note": "Its own record lists doubts.", "rev-vdW-DF2": -0.76, "r²SCAN+rVV10": -0.89, "optB88-vdW": -0.74, "RPBE": -0.13}, {"member": "Ta*, 25 in the cell, or 17.9 a nm²", "note": "Its own record lists doubts.", "rev-vdW-DF2": -3.3, "r²SCAN+rVV10": -3.92, "optB88-vdW": -3.17, "RPBE": -2.35}]}]}